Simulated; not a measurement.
{"formula": "CdS", "space_group": "F-43m", "property": "relaxed structure and ground state", "method": {"name": "r²SCAN+D4", "program": "dft", "in_general": "The crystal is relaxed with density functional theory in a plane-wave PAW code, using r²SCAN+D4, with spin. That is r²SCAN, a meta-GGA functional, with the D4 correction for dispersion forces. DFT starts from a learned potential's guess (PET-MAD or PET-OMat) where that lies near the starting structure, and from the starting structure too where the guess goes far. A few collinear magnetic orders are tried wherever a moment survives, and the relaxation keeps the starting symmetry unless such an order lowers it. All this is at 0 K, for perfectly ordered crystals, without zero-point energy, spin–orbit coupling or a Hubbard U. D4 adds an attraction between pairs of atoms, whose strength goes by their elements, their numbers of neighbours and their estimated charges, and a term for triples. For many elements the pairs' strength can change abruptly with the number of neighbours, which put steps of up to 40 meV per atom in the energies of their measured crystals as we scaled the cells. Such steps turned up with Be, Na, Mg, K, Ca, Cr, Mn, Fe, Co, Ni, Rb, Sr, Tc, Ru, Pd, In, Sn, Cs, Ba, Eu, Re, Os, Tl and Pb, though seldom with some of them. Smaller ones, of up to about 7 meV per atom, also turned up with some of the other elements, most often Mo and W."}, "structure": {"cell": {"a": 5.856}, "sites": [["Cd", "4a", 0, 0, 0], ["S", "4c", 0.25, 0.25, 0.25]], "relaxed_in": "r²SCAN+D4", "starting_structure": "a measured one from the Crystallography Open Database", "before_relaxation": {"space_group": "F-43m", "cell": {"a": 5.81}, "sites": [["Cd", "4a", 0, 0, 0], ["S", "4c", 0.25, 0.25, 0.25]]}}, "values": {"volume_Å3_per_atom": 25.1, "density_g_per_cm3": 4.78, "formation_energy_eV_per_atom": -0.805, "band_gap_eV": 1.57, "least_direct_gap_eV": 1.57, "magnetic_order": "none"}, "measured": ["Measured at an unlisted temperature: a = 5.810 Å (Angewandte Chemie (German Edition) 46, 538, 1933; COD 1011251). Cells that old were often given in kX units, and so may be 0.2% too short. The relaxed volume is 2.4% larger."], "notes_on_the_results": {"notes": ["Relaxed CdS: space group F-43m, 2 atoms in the primitive cell, 25.10 Å³ per atom, 4.78 g/cm³", "Neighbours: Cd has 4 S at 2.54 Å [CdS₄ tetrahedron]. S has 4 Cd at 2.54 Å.", "Formation energy: −0.805 eV per atom, from hcp Cd (space group P6_3/mmc) and orthorhombic S₈ (space group Fddd).", "Magnetism: no moments survive from a start with parallel spins.", "Band gap (r²SCAN+D4): 1.57 eV, direct, at Γ."]}, "run_times": {"this_calculation": ["r²SCAN+D4 single point, 2 runs (2 atoms): 3 s (9×9×9 k-mesh) and 6 s (6×6×6 k-mesh, spin-polarised) on 4 vCPUs (Intel Xeon).", "r²SCAN+D4 relaxation (2 atoms, 6×6×6 k-mesh, 4 steps): 7 s on 4 vCPUs (Intel Xeon).", "r²SCAN+D4 single point with band energies, 2 runs (2 atoms, 6×6×6 k-mesh): 2 s (bands at 2 k-points) and 3 s (bands at 45 k-points) on 4 vCPUs (Intel Xeon).", "Together these used 84 vCPU-seconds."]}}